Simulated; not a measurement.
{"formula": "Fe2Co5Ni", "space_group": "I4/mmm", "property": "Bader charges", "method": {"name": "r²SCAN, with Bader's analysis of the density", "program": "our DFT code", "known_error": "In our tests on over 100 crystals, our DFT code's and VASP's mean charges of an element differed by 0.01 e in the median, and by about 0.3 e at most, in perchlorates, where our DFT code's match a calculation with all the electrons."}, "notes": ["Sites are numbered by element in the order of the structure's list, and are given only where an element's atoms differ by 0.05 e or more.", "A Bader charge is not an oxidation state: in a salt it's usually smaller, and in an alloy it also counts how the atoms share the space.", "Our own script averages the atoms' charges, and gives any maximum of the density on a bond between two like atoms of a non-metal or metalloid to those atoms.", "Electrons between the atoms, as in an electride, count as an atom's unless the density has a maximum there.", "The remaining notes are on the crystal's structure and ground state.", "r²SCAN puts the magnetic metals Cr, Fe and Co too low in energy beside many of their compounds, so one that has been made can seem unstable, most of all where that element is among its competing phases.", "r²SCAN can give a metal moments that are too large, or that the real one lacks, and can choose the wrong order."], "structure": {"cell": {"a": 4.98, "c": 7.103}, "sites": [["Fe", "4c", 0, 0.5, 0], ["Co", "2a", 0, 0, 0], ["Co", "8f", 0.25, 0.25, 0.25], ["Ni", "2b", 0, 0, 0.5]], "relaxed_in": "r²SCAN", "starting_structure": "a calculated one from the Alexandria database"}, "values": {"mean_charges_e": {"Fe": 0.32, "Co": -0.07, "Ni": -0.3}, "charges_of_unlike_sites_e": {"Co1": -0.11, "Co2": -0.06}, "mean_basin_volumes_Å3": {"Fe": 10.5, "Co": 11.2, "Ni": 11.4}}, "ground_state": {"method": "r²SCAN", "program": "our DFT code", "energy_above_hull_meV_per_atom": 87, "magnetic_order": "ferromagnetic"}, "run_times": {"this_property": ["Our DFT code, r²SCAN single point with Bader charges (8 atoms, 10×10×10 k-mesh, spin-polarised): 89 s on 4 vCPUs (AMD EPYC)."]}}